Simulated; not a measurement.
{"formula": "LaCo6Ge4", "space_group": "P-6m2", "property": "relaxed structure and formation energy", "method": {"name": "r²SCAN", "program": "dft", "known_error": "On magnetic metals in our tests, it missed measured formation enthalpies by 0.08 eV per atom and volumes by 2% on average. Its competing phases and elements may have used any of our builds. Put on one zero, their energies agreed within 0.13 meV per atom in nine of ten, but about one magnetic run in fifty ended in another state."}, "notes": ["A learned potential took the relaxation's first steps, and DFT finished it. No distortion of lower symmetry was looked for, except any that an order of spins or orbitals brings, so the crystal may be unstable against one.", "The hull is built from a list of measured and predicted phases of these elements, in the same method. Most of those were relaxed by a learned potential and then loosely by DFT, which in a few left the potential's cell as it was.", "In our tests the cohesive energies of 22 transition metals missed by 0.4 eV per atom on average, and a compound carries its elements' errors in proportion.", "The states at the Fermi level are averaged over about 0.1 eV.", "A label such as Co1 counts that element's sites, in the structure's order.", "The formation energy is relative to double hcp La, ferromagnetic fcc Co (lower in r²SCAN than its usual form) and diamond Ge.", "Our list of phases has no other structure of this formula, so none was compared.", "r²SCAN puts the magnetic metals Cr, Fe and Co too low in energy beside many of their compounds, so one that has been made can seem unstable, most of all where that element is among its competing phases. In our tests, the formation energies of CoSb, Co₂P, Zr₂Co, HfCo₂, FeGe, FeSi and Cr₃Si lay about 0.1 to 0.2 eV per atom above measured ones, but those of Pt's alloys with Cr or Fe (CrPt₃, FePt, FePt₃ and Fe₃Pt) lay about as far below.", "r²SCAN can give a metal moments that are too large, or that the real one lacks, and can choose the wrong order."], "caution": "Some of these results are doubtful; see the notes after them.", "values": {"formation_energy_eV_per_atom": -0.201, "energy_above_hull_meV_per_atom": 81, "cohesive_energy_eV_per_atom": 4.55, "band_gap_eV": 0.0, "states_at_fermi_level_per_eV_per_atom": 0.46, "unenhanced_sommerfeld_coefficient_mJ_per_K2_per_mol_of_atoms": 1.09, "density_g_per_cm3": 8.47, "volume_Å3_per_atom": 13.95, "magnetic_order": "antiferromagnetic", "kind_of_order_is_decided_in_this_method": true, "net_moment_μB_per_formula_unit": 0.0, "dimensions_of_bonding": 3, "is_polar": false, "nearest_neighbours_Å": {"Co–Ge": 2.4, "La–Ge": 3.01}, "neighbours": {"La": "6 Ge at 3.01 Å, 12 Co (6 at 3.13 and 6 at 3.43 Å) and 2 La at 3.82 Å", "Co1": "5 Ge (1 at 2.41 and 4 at 2.47 Å), 6 Co (2 at 2.63 and 4 at 2.84 Å) and 2 La at 3.43 Å", "Co2": "4 Ge (2 at 2.40 and 2 at 2.41 Å), 6 Co (2 at 2.51 and 4 at 2.84 Å) and 2 La at 3.13 Å", "Ge1": "9 Co (6 at 2.40 and 3 at 2.41 Å)", "Ge2": "6 Co (2 at 2.41 and 4 at 2.47 Å), 2 Ge at 2.77 Å and 2 La at 3.01 Å"}, "lowest_mixture_of_other_formulas": [{"formula": "LaCo2Ge2", "space_group": "I4/mmm", "share_of_atoms": 0.455, "formation_energy_eV_per_atom": -0.537, "structure_is_from": "the Materials Project"}, {"formula": "CoGe", "space_group": "Pnma", "share_of_atoms": 0.364, "formation_energy_eV_per_atom": -0.104, "structure_is_by_analogy": true}, {"formula": "Co", "share_of_atoms": 0.182}], "energy_above_that_mixture_meV_per_atom": 81}, "structure": {"cell": {"a": 6.806, "c": 3.825}, "sites": [["La", "1a", 0, 0, 0], ["Co", "3j", 0.5377, 0.4623, 0], ["Co", "3k", 0.2105, 0.7895, 0.5], ["Ge", "1c", "1/3", "2/3", 0], ["Ge", "3k", 0.8026, 0.1974, 0.5]], "relaxed_in": "r²SCAN", "before_relaxation": {"source": "a guess, made by putting other elements into another crystal's structure, and relaxing or resizing it with learned potentials", "space_group": "P-6m2", "cell": {"a": 6.79, "c": 3.717}, "sites": [["La", "1a", 0, 0, 0], ["Co", "3j", 0.5338, 0.4662, 0], ["Co", "3k", 0.208, 0.792, 0.5], ["Ge", "1c", "1/3", "2/3", 0], ["Ge", "3k", 0.8017, 0.1983, 0.5]]}}, "notes_on_the_results": {"notes": ["The relaxed crystal is itself among the listed phases, one built by analogy with a form of LaRh₆Ge₄.", "A non-collinear magnetic order, of which none was calculated, is likely to be lower.", "In its magnetic order, a distortion strains the crystal by up to 0.3% and shifts atoms by up to 0.02 Å, which is averaged out in the structure that is given."]}, "run_times": {"relaxation_and_ground_state": ["The learned potential PET-OMat, first guess at the structure, which DFT may not use (11 atoms): 9 s on 4 vCPUs (AMD EPYC).", "r²SCAN single point, 4 runs (11 atoms): from 16 s (360 k-points, light settings) to 36 s (360 k-points, spin-polarised, light settings) on 4 vCPUs (AMD EPYC), summing to 1.9 min.", "r²SCAN single point, 13 runs (spin-polarised): from 16 s (11 atoms, 360 k-points, light settings) to 2.4 min (22 atoms, 180 k-points, light settings) on 16 vCPUs (AMD EPYC), summing to 11 min.", "r²SCAN relaxation, 2 runs (spin-polarised): 26 s (11 atoms, 360 k-points, 7 steps) and 70 s (22 atoms, 144 k-points, 5 steps) on 16 vCPUs (AMD EPYC).", "r²SCAN single point, 2 runs (11 atoms, 360 k-points, spin-polarised, light settings): 66 s to 5.6 min each on 16 vCPUs (AMD EPYC).", "r²SCAN single point with band energies (22 atoms, 300 k-points, bands at 229 k-points, spin-polarised): 2.5 min on 16 vCPUs (AMD EPYC).", "Together these used 5.9 vCPU-hours."]}}